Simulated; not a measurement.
{"property": "how strain changes a hop's barrier", "host": "zinc-blende GaSb", "formula": "GaSb", "defect": "an interstitial H", "symbol": "H_i", "method": "Plane-wave PAW DFT, in a supercell of 256 sites with one k-point away from Γ, Gaussian smearing of 0.01 eV and no symmetry, at 0 K and without vibrations, dispersion or spin–orbit coupling. The starts are the lowest form and the highest saddle of the lowest path for long-range travel that a search with elastic bands had found in r²SCAN, without strain and with an older build. r²SCAN relaxed the atoms to 0.005 eV/Å without strain, and to 0.01 at each strain of the series. The saddle, to twice those forces, came from a minimum-mode search that tested its curvature and order once but not its ends, and was mostly followed by relaxations across that mode and our own Newton steps along it. HSE06 and PBEsol each moved the atoms again, without strain. Each method has its own lattice and elastic constants, and its cutoff's middle is 570 eV in r²SCAN, 510 eV in HSE06 and 510 eV in PBEsol. Each relaxed cell was searched for lower electronic states. A strained one starts from the unstrained structure and magnetic order, so another form may come lower under strain. Dipoles come from the stress less the perfect supercell's, averaged over the defect's own symmetry. Charged formation energies have Kumagai and Oba's correction, with r²SCAN's static permittivity and its slope in the strain. Their dipoles take the band edge's own slope, in place of the program's estimated offset. A barrier is a plain difference of energies.", "known_error": "This kind missed its check against measurements. The main methods missed five measured migration volumes, all small, by 93% of their mean size on average. Only one was in a host with a gap, germanium, where r²SCAN has the right sign but over twice the size. No saddle's anisotropy was checked. A migration volume can depend on the supercell's size, mostly in oxides and Ge. In r²SCAN a larger supercell changed 13 of 77 migration volumes by over 10% and 0.5 Å³, with a median of 19% among those. Ten of them were among the 32 in oxides, and two among the five in Ge.", "definitions": "Strain and stress are positive in tension. The conventional cell's a lies along x and its b in the plane of x and y, and tensors are listed as xx, yy, zz, yz, xz and xy. The elastic dipole is minus the formation energy's slope in the strain, with the atoms' chemical potentials fixed. The relaxation volume is that energy's slope in the pressure, where 1 Å³ is 6.24 meV/GPa. It's the crystal's change of volume at a fixed number of sites. An atom's listed neighbours are only its nearest, and may leave out bonds that are over about a tenth longer. A charged defect's values depend on where its electrons go, and have the Fermi level tied to the valence band's top unless they name the conduction band. Where a strain splits either edge, dipoles and slopes take its mean. The barrier is the saddle's energy over the lowest form's, which needn't lie beside it, and leaves out the defect's formation. The migration dipole is the saddle's less the mean over the lowest form's orientations, and a positive migration volume means that pressure raises the barrier. Under biaxial strain the crystal is a film on the named plane with a free face, and under uniaxial stress a bar along the named direction with free sides, both by linear elasticity. Slopes are for the printed orientation under each equivalent plane or direction. The series takes at each sign the one that lowers the energy most, as if the defect could turn, and does so for the form and the saddle separately, so it gives the easiest copy of this hop, which needn't be enough for long-range travel. The barrier's slopes hold only while a strain splits the lowest form's orientations by less than kT.", "notes": ["Another path's top lay within 0.15 eV of this saddle, and could come lower under strain.", "This charge needn't be the stable one at a given Fermi level."], "host_crystal": {"space_group": "F-43m", "a_b_c_Å": {"r²SCAN": [6.132, 6.132, 6.132], "HSE06": [6.141, 6.141, 6.141], "PBEsol": [6.111, 6.111, 6.111]}, "volume_per_atom_Å3": {"r²SCAN": 28.82, "HSE06": 28.94, "PBEsol": 28.53}, "bulk_modulus_GPa": {"r²SCAN": 54, "HSE06": 54, "PBEsol": 48}, "elastic_constants_in_r²SCAN_GPa": {"C11": 87, "C12": 37, "C44": 44}, "band_gap_eV": {"r²SCAN": 0.42, "HSE06": 0.73}, "gap_under_pressure_meV_per_GPa": {"r²SCAN": 141.1, "HSE06": 152.6}}, "lowest_form": {"charge": -1, "net_spin_μB": 0, "structure_in_r²SCAN": {"point_group_within_0.04_Å": "3m", "in_words": "One H lies between the sites, with 1 Ga at 1.61 Å. The host's other largest moves are Ga by 1.02 Å.", "nearest_atoms_Å": ["H 0.00 0.00 0.00", "Ga -0.93 -0.93 -0.93"]}, "Bader_charges_and_volumes_in_r²SCAN": "H -0.45 e and 7.6 Å³; the perfect host's Ga +0.38 e and 20.9 Å³; the perfect host's Sb -0.38 e and 36.8 Å³", "elastic_dipole_eV": {"r²SCAN": [1.0, 1.0, 1.0, 0.3, 0.3, 0.3], "HSE06": [0.9, 0.9, 0.9, 0.2, 0.2, 0.2]}, "relaxation_volume_Å3": {"r²SCAN": 2.9, "HSE06": 2.6}, "relaxation_volume_with_the_Fermi_level_at_the_conduction_band_Å3": {"r²SCAN": -19.7, "HSE06": -21.9}}, "saddle": {"charge": -1, "net_spin_μB": 0, "structure_in_r²SCAN": {"point_group_within_0.04_Å": "mm2", "in_words": "One H lies between the sites, with 1 Ga at 1.69 Å. The host's other largest moves are Ga by 0.44 Å, Sb by 0.34 Å and Sb by 0.33 Å.", "nearest_atoms_Å": ["H 0.00 0.00 0.00", "Ga 0.00 -1.69 0.00", "Sb 1.76 -0.70 -1.76", "Sb -1.76 -0.70 1.76"]}, "Bader_charges_and_volumes_in_r²SCAN": "H -0.43 e and 8.6 Å³", "elastic_dipole_eV": {"r²SCAN": [3.8, -5.5, 3.8, 0.0, -7.1, 0.0], "HSE06": [3.6, -5.7, 3.6, 0.0, -7.1, 0.0]}, "relaxation_volume_Å3": {"r²SCAN": 2.1, "HSE06": 1.5}, "relaxation_volume_with_the_Fermi_level_at_the_conduction_band_Å3": {"r²SCAN": -20.5, "HSE06": -22.9}}, "hop": {"largest_moves_between_its_ends": "H by (-3.0, -0.1, -3.0) Å and Ga by (-1.2, 0.0, -1.2) Å", "barrier_eV": {"r²SCAN": 0.85, "HSE06": 0.89, "PBEsol": 0.73}, "migration_dipole_eV": {"r²SCAN": [2.8, -6.5, 2.8, 0.0, -7.1, 0.0], "HSE06": [2.8, -6.6, 2.8, 0.0, -7.1, 0.0], "PBEsol": [2.9, -4.7, 2.9, 0.0, -5.8, 0.0]}, "migration_volume_Å3": {"r²SCAN": -0.8, "HSE06": -1.1, "PBEsol": 1.1}, "slopes_of_the_barrier": {"meV_per_%_of_biaxial_strain": {"(0 0 1), (1 0 0)": {"r²SCAN": 60, "HSE06": 62, "PBEsol": 46}, "(0 1 0)": {"r²SCAN": -112, "HSE06": -111, "PBEsol": -102}}, "meV_per_%_of_strain_under_uniaxial_stress": {"[1 1 0], [1 -1 0], [0 1 1], [0 1 -1]": {"r²SCAN": 29, "HSE06": 30, "PBEsol": 22}, "[1 0 -1]": {"r²SCAN": -127, "HSE06": -127, "PBEsol": -109}, "[1 0 1]": {"r²SCAN": 19, "HSE06": 20, "PBEsol": 12}}}, "classical_rates_with_an_assumed_prefactor_of_1e13_per_s": {"at_400_°C": {"log10_of_hops_per_s": {"r²SCAN": 6.6, "HSE06": 6.3, "PBEsol": 7.5}, "factor_at_1_GPa_of_pressure": {"r²SCAN": 1.1, "HSE06": 1.1, "PBEsol": 0.89}, "range_of_the_methods_in_decades": 1.2}}}, "agreement_of_the_methods": "Each of the defect's volumes and slopes has 2 to 3 methods. Of the 10 that aren't close to zero, they differ on the sign of 1 (the migration volume), and their range is a median 20% of the largest size.", "series_in_r²SCAN": {"hydrostatic_pressure": {"volume_change_%": [-1.5, 0.0, 1.5], "pressure_GPa": [0.83, 0.0, -0.77], "lowest_form": {"mean_distance_from_H_to_its_1_nearest_Ga_Å": [1.614, 1.613, 1.611]}, "saddle": {"mean_distance_from_H_to_its_1_nearest_Ga_Å": [1.687, 1.686, 1.686]}, "barrier_eV": [0.848, 0.853, 0.856]}, "biaxial_strain_on_(0 0 1)_unless_another_is_named": {"strain_%": [-2.0, -1.0, 0.0, 1.0, 2.0], "stress_GPa": [-1.99, -0.96, 0.0, 0.89, 1.71], "volume_change_per_unit_strain": 1.15, "lowest_form": {"mean_distance_from_H_to_its_1_nearest_Ga_Å": [1.614, 1.613, 1.613, 1.612, 1.611]}, "saddle": {"plane": ["(0 0 1)", "(0 0 1)", null, "(0 1 0)", "(0 1 0)"], "mean_distance_from_H_to_its_1_nearest_Ga_Å": [1.665, 1.676, 1.686, 1.66, 1.642]}, "barrier_eV": [0.721, 0.79, 0.853, 0.739, 0.623]}, "uniaxial_stress_along_[1 1 0]_unless_another_is_named": {"strain_%": [-1.0, 0.0, 1.0], "stress_GPa": [-0.92, 0.0, 0.87], "volume_change_per_unit_strain": 0.56, "lowest_form": {"direction": ["[1 -1 0]", null, "[1 1 0]"], "mean_distance_from_H_to_its_1_nearest_Ga_Å": [1.612, 1.613, 1.611]}, "saddle": {"direction": ["[1 1 0]", null, "[1 0 -1]"], "mean_distance_from_H_to_its_1_nearest_Ga_Å": [1.681, 1.686, 1.653]}, "barrier_eV": [0.825, 0.853, 0.725]}}, "run_times": ["r²SCAN relaxation and search for lower states of the perfect supercell, in the DFT code (256 atoms): 449 s on 32 vCPUs (AMD EPYC).", "r²SCAN relaxation and search for lower states, in the DFT code (257 atoms): 1,109 s on 32 vCPUs (AMD EPYC 9755).", "r²SCAN relaxations and searches for lower states under strain of the perfect supercell, in the DFT code, 6 runs (256 atoms): 1,095 to 3,471 s each on 32 vCPUs (AMD EPYC, Intel Xeon).", "r²SCAN relaxations and searches for lower states under strain, in the DFT code (257 atoms): 8,985 s on 32 vCPUs (AMD EPYC 9755).", "r²SCAN saddle search and search for lower states, in the DFT code (257 atoms): 4,290 s on 32 vCPUs (Intel Xeon 6975P-C).", "r²SCAN saddle searches and searches for lower states under strain, in the DFT code (257 atoms): 8,211 s on 32 vCPUs (Intel Xeon 6975P-C).", "HSE06 relaxation and search for lower states of the perfect supercell, in the DFT code (256 atoms): 140 s on one H200.", "HSE06 relaxation and search for lower states, in the DFT code (257 atoms): 168 s on one H100.", "HSE06 saddle search and search for lower states, in the DFT code (257 atoms): 171 s on one H100.", "PBEsol relaxation and search for lower states of the perfect supercell, in the DFT code (256 atoms): 300 s on 32 vCPUs (AMD EPYC).", "PBEsol relaxation and search for lower states, in the DFT code (257 atoms): 778 s on 32 vCPUs (AMD EPYC 9755).", "PBEsol saddle search and search for lower states, in the DFT code (257 atoms): 681 s on 32 vCPUs (Intel Xeon 6975P-C)."]}